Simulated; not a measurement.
{"formula": "AgIn5S8", "space_group": "F-43m", "property": "dielectric response", "method": {"name": "r²SCAN perturbation theory, at 0 K", "program": "dft", "known_error": "In our tests against measurements, in r²SCAN, electronic permittivities over 5, in transition metals' compounds, were typically 16% too high (12 crystals), and static ones under 20 in those compounds were 13% off (10, mostly measured at room temperature)."}, "notes": ["In our tests on crystals that have gaps under 1.5 eV and no Pb or Bi, the electronic permittivity was up to 40% off.", "The indices and the reflectance, at normal incidence, hold well below the gap and above the vibrations, and the polarisability is by Clausius and Mossotti's relation.", "Tensors have x along a and y in the plane of a and b, and a Born tensor is that of the atom at its site's listed position, with a row for each direction of the field. An element's sites are numbered in the structure's order.", "The listed frequencies are harmonic, at Γ and transverse, with each degenerate set given once. Stability away from Γ wasn't calculated.", "The static permittivity is for a cell that keeps its shape, so it leaves out any part from a piezoelectric strain.", "The remaining notes are on the crystal's structure and ground state.", "r²SCAN puts Cu's and Ag's filled d levels too high, so such a compound's gap is typically 0.6 to 1.1 eV too narrow, and can close."], "caution": "Some of these results are doubtful; see the notes after them.", "structure": {"cell": {"a": 10.882}, "sites": [["Ag", "4a", 0, 0, 0], ["In", "4c", 0.25, 0.25, 0.25], ["In", "16e", 0.6309, 0.6309, 0.6309], ["S", "16e", 0.3839, 0.3839, 0.3839], ["S", "16e", 0.8676, 0.8676, 0.8676]], "relaxed_in": "r²SCAN", "starting_structure": "a calculated one from the Materials Project"}, "values": {"static_permittivity": 13.1, "electronic_permittivity": 7.06, "ionic_permittivity": 6.09, "refractive_index": 2.66, "principal_refractive_indices": [2.657, 2.657, 2.657], "birefringence": 0.0, "reflectance_below_the_gap": 0.205, "electronic_polarisability_Å3_per_formula_unit": 51.4, "static_permittivity_tensor": [[13.1, 0, 0], [0, 13.1, 0], [0, 0, 13.1]], "electronic_permittivity_tensor": [[7.06, 0, 0], [0, 7.06, 0], [0, 0, 7.06]], "born_charges_e": [{"site": "Ag", "mean": 0.93}, {"site": "In1", "mean": 3.44}, {"site": "In2", "mean": 3.44, "tensor": [[3.44, 0.36, 0.36], [0.36, 3.44, 0.36], [0.36, 0.36, 3.44]]}, {"site": "S1", "mean": -2.49, "tensor": [[-2.49, -0.45, -0.45], [-0.45, -2.49, -0.45], [-0.45, -0.45, -2.49]]}, {"site": "S2", "mean": -2.05, "tensor": [[-2.05, 0.04, 0.04], [0.04, -2.05, 0.04], [0.04, 0.04, -2.05]]}], "infrared_active_frequencies_cm-1": [68, 90, 161, 206, 248, 283, 320], "permittivity_that_each_adds": [0.04, 0.09, 0.01, 5.12, 0.01, 0.7, 0.12], "other_optical_frequencies_cm-1": [47, 81, 173, 185, 186, 229, 278, 338, 366], "highest_polar_longitudinal_frequency_cm-1": 330}, "ground_state": {"method": "r²SCAN", "program": "dft", "energy_above_hull_meV_per_atom": 0, "magnetic_order": "none"}, "notes_on_the_results": {"notes": ["The k-mesh may be coarse for the vibrations. It wasn't refined further, since a small error in their forces would change the static permittivity by under 4%.", "The least direct gap is only 0.51 eV in r²SCAN, whose gaps are usually too narrow, so the electronic permittivity and the figures that grow with it may be too large. In our tests r²SCAN's ε∞ was 7% above measurement in GaAs, but 29% in Cu₂O, whose band edge has d states.", "Of the 6.09 that the ions add to the mean permittivity, 5.12 comes from the vibration at 206 cm⁻¹ (kinetic energy 70% S and 30% In) and 0.70 from that at 283 cm⁻¹ (93% S). The polar vibrations' mean frequency, weighted by what each adds and taken over inverse squares, is 206 cm⁻¹. That leaves out those under 90 cm⁻¹, which together add only 0.04.", "The lowest optical vibration's kinetic energy is 85% In and 15% S, and the highest one's 98% S.", "The remaining notes are on the crystal's structure and ground state.", "Learned potentials relaxed some other structures of this formula and put them higher, and DFT didn't calculate them, so one may still be lower."]}, "run_times": {"this_property": ["r²SCAN DFPT Γ-point phonons, permittivity and Born charges with their ground state (14 atoms, 5×5×5 k-mesh, further k-points of its own for the field's response): 62 s on 16 vCPUs (AMD EPYC)."]}}